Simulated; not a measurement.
{"formula": "K2SrHgF8", "space_group": "P2/m", "property": "band gap", "method": {"name": "HSE06, without phonons or spin–orbit coupling, but for the values that name the coupling", "program": "dft", "known_error": "We have no test on such magnets, and in our tests on 44 magnetic insulators of 3d metals HSE06 missed the measured gap by 0.7 eV on average."}, "notes": ["The least direct gap is taken within one spin.", "HSE06's band edges were sought on its k-mesh, at points where the ground state's bands lie at or near their edges, and where its own levels pointed to a narrower gap. So a place that symmetry doesn't fix is usually taken from those bands, and is only rough.", "That is with the moments along c, and is only an estimate, since a magnet's band edges may be other states in the two methods.", "Coordinates of k are in the reciprocal axes of the conventional cell.", "The remaining notes are on the crystal's structure and ground state.", "r²SCAN can choose the wrong magnetic order, or give one to a crystal that really has none."], "caution": "The crystal's structure or ground state is in some doubt; see the notes after the results.", "structure": {"cell": {"a": 4.114, "b": 7.902, "c": 6.133, "beta": 95.8}, "sites": [["K", "2i", 0, 0.2518, 0], ["Sr", "1g", 0.5, 0, 0.5], ["Hg", "1h", 0.5, 0.5, 0.5], ["F", "2m", 0.023, 0, 0.7309], ["F", "2n", 0.0678, 0.5, 0.2945], ["F", "4o", 0.4438, 0.2853, 0.7062]], "relaxed_in": "r²SCAN", "starting_structure": "a calculated one from the Alexandria database"}, "values": {"band_gap_eV": 1.45, "gap_type": "indirect", "valence_top_at": "Γ", "conduction_bottom_at": "zone-boundary point k = (0, 0.5, 0.5)", "least_direct_gap_eV": 1.57, "least_direct_gap_at": "near k = (0.3, 0, −0.01)", "band_gap_with_spin_orbit_eV": 1.46, "sizes_of_the_largest_moments_within_atomic_spheres_μB": {"Hg": 0.54, "F": 0.25}}, "ground_state": {"method": "r²SCAN", "program": "dft", "energy_above_hull_meV_per_atom": 71, "band_gap_eV": 0.44, "band_gap_with_spin_orbit_eV": 0.44, "magnetic_order": "ferromagnetic", "kind_of_order_is_decided_in_this_method": false}, "notes_on_the_results": {"notes": ["Both edges belong to the minority spin.", "The gap with spin–orbit coupling is HSE06's, plus the 0.01 eV that the coupling adds to the gap in r²SCAN on this structure.", "The remaining notes are on the crystal's structure and ground state.", "The magnetic order is undecided, since the lowest states are too close to rank with confidence."]}, "run_times": {"this_property": ["HSE06 single point with band energies (12 atoms, 45 k-points, bands at 9 k-points, spin-polarised): 37 s on 16 vCPUs (Intel Xeon)."]}}